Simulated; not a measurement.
{"formula": "FeAl6", "space_group": "Cmcm", "property": "surface energy and work function", "of": {"face": "(0 0 1)", "termination": "half a plane of Al, with Al at 0.86 Å beneath it as cut"}, "method": {"name": "r²SCAN on a slab", "program": "dft", "known_error": "In our r²SCAN tests, work functions were 0.2 eV too low on average and up to 0.7 (37 faces of 16 crystals), and five elements' mean surface energies within 21% of measurement; compounds' are untested."}, "notes": ["The slab has no spin, so any moment that Fe would take up at the face is left out.", "The surface stress is rough: in our test on one face of a metal, it went from 0.8 to 1.9 N/m with the mesh and the thickness.", "The cut leaves half of one plane on each side, and a face that ends in a whole plane can have very different values.", "The cut breaks 38.2 Al–Al (2.55 to 2.86 Å) and 8.5 Fe–Al (2.55 Å) bonds per nm², for the two new faces together.", "The slab is bare and stoichiometric. A learned potential (PET-OMat) chose its cut and starting positions, from which r²SCAN relaxed it. A reconstruction may have been missed, and no other thickness was tried.", "The remaining notes are on the crystal's structure and ground state.", "r²SCAN puts the magnetic metals Cr, Fe and Co too low in energy beside many of their compounds, so one that has been made can seem unstable, most of all where that element is among its competing phases."], "values": {"surface_energy_J_per_m2": 1.43, "work_function_eV": 4.35, "tensile_surface_stress_averaged_over_directions_N_per_m": 2.6, "outer_atoms_move_out_from_slab_middle_A": {"Al": {"least": -0.05, "greatest": 0.12}}}, "structure": {"cell": {"a": 7.378, "b": 6.392, "c": 8.706}, "sites": [["Fe", "4c", 0, 0.0388, 0.25], ["Al", "8e", 0.1767, 0, 0], ["Al", "8f", 0, 0.353, 0.0988], ["Al", "8g", 0.1819, 0.7088, 0.25]], "relaxed_in": "r²SCAN", "starting_structure": "a calculated one from the Materials Project", "slab": {"atoms": 56, "thickness_A": 17.4, "surface_cell": {"a": 4.88, "b": 9.76, "gamma": 81.8}}}, "ground_state": {"method": "r²SCAN", "program": "dft", "energy_above_hull_meV_per_atom": 6, "magnetic_order": "none"}, "notes_on_the_results": {"notes": ["Another cut of this face gives 1.35 J/m², as the mean of its two sides.", "Another cut of this face gives 1.42 J/m², as the mean of its two sides."]}, "run_times": {"this_property": ["The learned potential PET-OMat, first guess at the structure, which DFT may not use (14 atoms): 10 s on 4 vCPUs (AMD EPYC).", "The learned potential PET-OMat, screening and relaxations of candidate slabs, 3 runs (at most 112 atoms): from 48 s (1 face) to 5.3 min (12 faces) on 16 vCPUs (AMD EPYC), summing to 7.3 min.", "r²SCAN relaxation in a fixed cell, 6 runs (cell with vacuum): from 54 s (28 atoms, 64 k-points, 4 steps) to 5.5 min (56 atoms, 32 k-points, 5 steps) on 16 vCPUs, summing to 17 min.", "r²SCAN single point, 11 runs: from 11 s (14 atoms, 1,152 k-points) to 3.2 min (56 atoms, 72 k-points, cell with vacuum) on 16 vCPUs, summing to 11 min.", "Together these used 9.4 vCPU-hours.", "These runs were for 6 cuts of its faces together."]}}